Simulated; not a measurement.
{"formula": "Ru2TiAl", "space_group": "Fm-3m", "property": "orbital make-up of the electronic states", "method": {"name": "r²SCAN, with Löwdin's projections of the states", "program": "our DFT code", "known_error": "In our tests on 61 crystals, our DFT code and VASP agreed within 0.05 eV on a centre and 1 point on a share nine times in ten, but another choice of orbitals often changes a share by 10 to 60% of itself, and typically moves a centre by 0.1 eV, or by 0.3 for an early metal's d and 0.7 for a metal's p."}, "notes": ["Our DFT code projects the states on free atoms' orbitals, made orthogonal by Löwdin's method, and our own script averages over energy, so counts and shares are approximate.", "A shell's centre is the mean energy of the middle 80% of its filled states, over all its element's atoms, and its marks are the means around their 10% and 90% points. Its count includes its share of the bonds, so a formally empty shell has one too.", "Energies are from the Fermi level, and states are counted down to −12 eV, or −17 for Ti 3d and Al 3p. A shell may have gaps between its marks, so its centre is a mean and needn't be a level. Weight in a distant band can pull a mark far out, and the centre too.", "Densities of states are of both spins, and are converged to about 5%, except beside narrow peaks and in dips. Those at the Fermi level are averaged over about 0.1 eV, so beside a steep edge they take in its tail.", "The rest of the states lies in shells that aren't named, such as most elements' outer s, or in no orbital, as between the atoms. Most metals' empty p shells aren't projected on, so their neighbours' counts and shares take in part of that weight."], "structure": {"cell": {"a": 6.053}, "sites": [["Ru", "8c", 0.25, 0.25, 0.25], ["Ti", "4a", 0, 0, 0], ["Al", "4b", 0.5, 0.5, 0.5]], "relaxed_in": "r²SCAN", "starting_structure": "a calculated one from the Open Quantum Materials Database"}, "values": {"filled_shells": {"Ru 4d": {"electrons_per_atom": 7.5, "centre_eV": -2.13, "lower_mark_eV": -4.1, "upper_mark_eV": -0.6}, "Ti 3d": {"electrons_per_atom": 2.7, "centre_eV": -2.1, "lower_mark_eV": -4.4, "upper_mark_eV": -0.4}, "Al 3p": {"electrons_per_atom": 2.2, "centre_eV": -3.08, "lower_mark_eV": -4.9, "upper_mark_eV": -0.6}}, "states_at_the_fermi_level_per_eV_per_atom": 0.88, "mean_states_per_eV_per_atom_in_ranges_from_the_fermi_level": {"−1.5 to 0 eV": 1.27, "−0.3 to 0 eV": 1.12, "0 to 0.3 eV": 0.63, "0 to 1.5 eV": 0.17}, "shares_at_the_fermi_level_percent": {"Ru 4d": 56, "Ti 3d": 19, "Al 3p": 14, "the rest": 11}, "states_at_the_fermi_level_per_eV_per_atom_of_its_element": {"Ru 4d": 0.98, "Ti 3d": 0.66, "Al 3p": 0.5}}, "ground_state": {"method": "r²SCAN", "program": "our DFT code", "energy_above_hull_meV_per_atom": 0, "magnetic_order": "none"}, "notes_on_the_results": {"notes": ["Within 1.5 eV of the Fermi level the density of states, per eV and atom and averaged over about 0.1 eV, is highest (1.73) at −1.15 eV. Within 1.5 eV of the Fermi level it is lowest (0.003) at +1.20 eV."]}, "run_times": {"this_property": ["Our DFT code, r²SCAN single point with density of states (4 atoms, 10×10×10 k-mesh, 19×19×19 k-mesh for the density of states): 10 s on 4 vCPUs (AMD EPYC)."]}}